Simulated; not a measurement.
{"material": "amorphous Ti₀.₈Sc₀.₂O₁.₆₃N₀.₁₈ on Si₃Ge", "family": "amorphous insulators on silicon, germanium and other cubic channels", "design": {"channel": "Si3Ge", "host": "Ti", "guest": "Sc", "share": 0.2, "nitrogen": 0.1}, "what": "one cell of amorphous Ti₀.₈Sc₀.₂O₁.₆₃N₀.₁₈", "formula": "Sc8Ti32N8O64", "method": "Quenched from the melt with the learned potential PET-MAD, which also gave the vibrations, and relaxed with its cell in r²SCAN (our DFT code). The gap with vibrations is from one snapshot, so its difference from the gap at rest is noisy. A gap is at Γ. It passes over one filled level for every 20 anions, and up to as many empty ones that are spread over fewer than ten atoms. The number of empty levels that are passed over is 0 in r²SCAN, 0 in HSE06, and in dielectric-dependent PBE0 0 at rest and 2 in the snapshot. So those four gaps may not all end on the same level. With no empty level passed over in each, and the same filled ones, the gaps would be 3.14, 4.23, 4.50 and 4.06 eV. Our DFT code is version 0.2.0, and VASP is version 6.6.1, in our patched build r10. PET-MAD gives forces in two ways, as the gradient of its energy and by a quicker direct prediction, which needn't agree with it. This cell was quenched with the gradient, and the glasses in the method's own check against measurements with the direct forces. The optical permittivity is from r²SCAN in VASP.", "check_against_measurements": {"summary": "This method failed its check, against internal photoemission from one group on 12 channels and photoemission from seven groups on silicon. Between channels, a change in the insulator's conduction edge over the channel's valence edge was 0.68 eV off (root mean square), where 0.5 was allowed and predicting no change gives 0.70. A change of insulator was 0.69 eV off for electrons, against 0.64, and 0.87 for holes, against 0.92. Without silica, both were about twice as far off as predicting no change. Against internal photoemission, the conduction edges of insulators other than silica lay 0.5 eV too low on silicon, on average, and 0.5 eV too high on germanium. Barriers for holes were 0.7 eV too high on average, and Al₂O₃'s and HfO₂'s on silicon 0.9 to 2.3 eV too high. Nine of the alloy channels weren't compared, SiGe among them. The channel's gap, which the barrier for electrons subtracts, is unchecked, as are the density, the permittivity and the bonds.", "properties": {}}, "caveats": ["By our own rule, a cell is partly crystallised if its cations' strongest Bragg peak is over half a perfect crystal's. Glassy ones have 0.15 to 0.4 of it, and some lie between.", "The hybrid's gaps of these glasses can miss those of real films by about 2 eV either way. Silica's is 9.9 eV against a measured 8.9 (Afanas'ev and Stesmans, 2000)."], "quench_ps": 14.4, "partly_crystallised": false, "density_g_cm3": 3.542, "optical_permittivity_zz": 5.121, "gap_ev": {"r2scan": 3.139, "hse06": 4.23, "dielectric_dependent_pbe0": 4.498, "dielectric_dependent_pbe0_with_vibrations": 4.168}, "cations": {"Sc": {"anions_around": 6.0, "median_bond_angstrom": 2.12}, "Ti": {"anions_around": 5.281, "median_bond_angstrom": 1.917}}, "largest_force_left_ev_angstrom": 0.025, "structure_from_learned_potential": {"lattice_angstrom": [[11.187, 0.0, 0.0], [0.0, 11.187, 0.0], [0.0, 0.0, 11.187]], "sites_fractional": [["O", 0.4742, 0.629, 0.0142], ["O", 0.7465, 0.6859, 0.0899], ["O", 0.4693, 0.4504, 0.8078], ["O", 0.1391, 0.6033, 0.4024], ["Ti", 0.5826, 0.2064, 0.2618], ["Ti", 0.6749, 0.0933, 0.0515], ["Sc", 0.4401, 0.6609, 0.5702], ["Ti", 0.8507, 0.3145, 0.1691], ["O", 0.6562, 0.5464, 0.8877], ["O", 0.346, 0.9701, 0.2901], ["N", 0.1599, 0.4851, 0.0679], ["Ti", 0.5793, 0.5818, 0.3339], ["O", 0.4165, 0.1909, 0.2448], ["O", 0.065, 0.8558, 0.4059], ["O", 0.8169, 0.1761, 0.0517], ["Ti", 0.7794, 0.6164, 0.5537], ["Sc", 0.2808, 0.862, 0.6956], ["O", 0.581, 0.237, 0.4305], ["N", 0.3539, 0.7121, 0.7997], ["Ti", 0.5122, 0.6534, 0.842], ["O", 0.6347, 0.0645, 0.2238], ["Ti", 0.8549, 0.5632, 0.091], ["O", 0.5693, 0.6173, 0.6877], ["Ti", 0.6992, 0.1777, 0.7572], ["O", 0.6486, 0.6968, 0.4795], ["O", 0.606, 0.7896, 0.8759], ["Ti", 0.3931, 0.942, 0.4359], ["O", 0.7605, 0.4189, 0.0796], ["O", 0.8543, 0.7178, 0.6699], ["O", 0.0832, 0.6772, 0.8421], ["O", 0.3931, 0.0838, 0.5194], ["O", 0.8667, 0.8322, 0.891], ["O", 0.8125, 0.9207, 0.4806], ["Ti", 0.9906, 0.493, 0.3769], ["O", 0.0198, 0.0543, 0.966], ["O", 0.2099, 0.9098, 0.8716], ["N", 0.3165, 0.8076, 0.5065], ["O", 0.578, 0.3817, 0.5994], ["O", 0.4447, 0.5644, 0.4229], ["Ti", 0.4723, 0.2725, 0.5606], ["Ti", 0.1791, 0.5848, 0.7129], ["Ti", 0.6471, 0.4605, 0.7484], ["O", 0.2372, 0.696, 0.0493], ["Ti", 0.3882, 0.2559, 0.0748], ["O", 0.1644, 0.0346, 0.165], ["N", 0.3887, 0.4088, 0.0226], ["O", 0.9934, 0.9389, 0.7191], ["O", 0.9336, 0.9902, 0.1971], ["Ti", 0.3149, 0.801, 0.9507], ["O", 0.1247, 0.7471, 0.6412], ["Ti", 0.3493, 0.3498, 0.8369], ["Ti", 0.9362, 0.2075, 0.9004], ["Ti", 0.7141, 0.9119, 0.8728], ["O", 0.9387, 0.5371, 0.9613], ["O", 0.5727, 0.7387, 0.2605], ["O", 0.9335, 0.3491, 0.8097], ["O", 0.5698, 0.2466, 0.0885], ["Ti", 0.0252, 0.2375, 0.4223], ["Sc", 0.8621, 0.0429, 0.6098], ["O", 0.6343, 0.076, 0.8915], ["Ti", 0.726, 0.3333, 0.473], ["Ti", 0.0268, 0.103, 0.1252], ["O", 0.1816, 0.144, 0.402], ["Sc", 0.2389, 0.1708, 0.578], ["O", 0.8308, 0.8214, 0.2817], ["O", 0.9011, 0.6147, 0.4532], ["O", 0.7757, 0.4797, 0.6447], ["Ti", 0.0669, 0.3523, 0.7292], ["O", 0.5559, 0.9347, 0.4632], ["N", 0.8521, 0.1151, 0.7975], ["O", 0.2285, 0.2509, 0.1537], ["Ti", 0.106, 0.3671, 0.1714], ["Ti", 0.0789, 0.6192, 0.0023], ["O", 0.6966, 0.4847, 0.4201], ["O", 0.3122, 0.5009, 0.2538], ["Sc", 0.6807, 0.8367, 0.3757], ["O", 0.0595, 0.5035, 0.6503], ["O", 0.2042, 0.0286, 0.6775], ["O", 0.4284, 0.8708, 0.0304], ["Ti", 0.1038, 0.0273, 0.8132], ["Sc", 0.8627, 0.8355, 0.1027], ["Ti", 0.1585, 0.7463, 0.4786], ["Sc", 0.5805, 0.4516, 0.0296], ["Ti", 0.3168, 0.5435, 0.0987], ["Ti", 0.2697, 0.4724, 0.4094], ["O", 0.4535, 0.9082, 0.6942], ["O", 0.7426, 0.2827, 0.2911], ["O", 0.343, 0.3355, 0.4704], ["O", 0.3599, 0.2048, 0.9258], ["Ti", 0.5527, 0.0016, 0.6221], ["O", 0.0804, 0.2616, 0.5871], ["N", 0.7079, 0.9273, 0.0421], ["Ti", 0.2646, 0.1143, 0.2666], ["N", 0.1251, 0.383, 0.3593], ["N", 0.9421, 0.4625, 0.2179], ["O", 0.5454, 0.1571, 0.6745], ["O", 0.3439, 0.2722, 0.6875], ["Sc", 0.5792, 0.7767, 0.0794], ["O", 0.0974, 0.197, 0.8148], ["O", 0.0054, 0.2817, 0.0569], ["O", 0.2853, 0.5634, 0.5868], ["O", 0.9867, 0.2174, 0.2564], ["Ti", 0.9298, 0.9338, 0.3633], ["O", 0.6767, 0.3177, 0.8304], ["O", 0.2032, 0.4377, 0.8082], ["Ti", 0.9627, 0.7782, 0.7648], ["O", 0.5643, 0.4919, 0.2059], ["O", 0.9841, 0.6971, 0.1102], ["O", 0.9553, 0.0867, 0.4537], ["O", 0.6989, 0.971, 0.6926], ["O", 0.7647, 0.2052, 0.5936], ["O", 0.9043, 0.3571, 0.4478]]}, "structure_after_r2scan": {"lattice_angstrom": [[11.416, 0.08, -0.387], [0.08, 11.143, 0.019], [-0.387, 0.019, 11.171]], "sites_fractional": [["O", 0.4643, 0.6209, 0.0221], ["O", 0.7408, 0.6763, 0.1], ["O", 0.476, 0.4528, 0.8352], ["O", 0.141, 0.6037, 0.3965], ["Ti", 0.5708, 0.202, 0.2653], ["Ti", 0.6684, 0.0837, 0.0679], ["Sc", 0.4477, 0.6613, 0.5601], ["Ti", 0.8448, 0.3053, 0.1674], ["O", 0.6545, 0.5503, 0.9056], ["O", 0.3388, 0.9679, 0.2835], ["N", 0.1473, 0.4798, 0.0609], ["Ti", 0.5891, 0.5753, 0.3396], ["O", 0.4091, 0.1857, 0.2448], ["O", 0.0603, 0.8579, 0.4128], ["O", 0.8094, 0.1513, 0.085], ["Ti", 0.7953, 0.6101, 0.5531], ["Sc", 0.2903, 0.8714, 0.6955], ["O", 0.5796, 0.2587, 0.4261], ["N", 0.3397, 0.707, 0.8056], ["Ti", 0.4996, 0.6455, 0.8504], ["O", 0.6241, 0.056, 0.2387], ["Ti", 0.84, 0.5513, 0.0737], ["O", 0.556, 0.6249, 0.7011], ["Ti", 0.7022, 0.1757, 0.7713], ["O", 0.6649, 0.6927, 0.4839], ["O", 0.5892, 0.7828, 0.8883], ["Ti", 0.3929, 0.9372, 0.4314], ["O", 0.751, 0.4052, 0.0734], ["O", 0.8628, 0.729, 0.6593], ["O", 0.0705, 0.6937, 0.8455], ["O", 0.3963, 0.0734, 0.5217], ["O", 0.8463, 0.8356, 0.8955], ["O", 0.8071, 0.939, 0.4766], ["Ti", 0.9943, 0.4931, 0.3642], ["O", 0.0257, 0.0638, 0.953], ["O", 0.2177, 0.9151, 0.8711], ["N", 0.3196, 0.8089, 0.5058], ["O", 0.5566, 0.4083, 0.619], ["O", 0.456, 0.565, 0.4175], ["Ti", 0.4818, 0.2888, 0.5606], ["Ti", 0.2052, 0.6003, 0.7084], ["Ti", 0.6512, 0.4705, 0.7587], ["O", 0.2256, 0.6902, 0.0485], ["Ti", 0.378, 0.2485, 0.0743], ["O", 0.1456, 0.0341, 0.1656], ["N", 0.3779, 0.4021, 0.0262], ["O", 0.9922, 0.9447, 0.7263], ["O", 0.9321, 0.9756, 0.1964], ["Ti", 0.3054, 0.7938, 0.9563], ["O", 0.1458, 0.7531, 0.6392], ["Ti", 0.3572, 0.3473, 0.8381], ["Ti", 0.9668, 0.2297, 0.8768], ["Ti", 0.6935, 0.9047, 0.8826], ["O", 0.9227, 0.5411, 0.9457], ["O", 0.5773, 0.7339, 0.2664], ["O", 0.9611, 0.3699, 0.7874], ["O", 0.5602, 0.2387, 0.0942], ["Ti", 0.0354, 0.2307, 0.4168], ["Sc", 0.862, 0.0537, 0.6097], ["O", 0.6423, 0.0774, 0.8982], ["Ti", 0.7462, 0.3171, 0.4495], ["Ti", 0.0053, 0.0951, 0.115], ["O", 0.1866, 0.1424, 0.3985], ["Sc", 0.2547, 0.1712, 0.5765], ["O", 0.8275, 0.8168, 0.2935], ["O", 0.9098, 0.6028, 0.4506], ["O", 0.7751, 0.5019, 0.6727], ["Ti", 0.0891, 0.3708, 0.7103], ["O", 0.5513, 0.9147, 0.4772], ["N", 0.86, 0.1423, 0.7875], ["O", 0.2211, 0.2466, 0.1417], ["Ti", 0.0974, 0.3616, 0.1619], ["Ti", 0.0612, 0.618, 0.9975], ["O", 0.7073, 0.4772, 0.4363], ["O", 0.3128, 0.5011, 0.2508], ["Sc", 0.6807, 0.8389, 0.3821], ["O", 0.0786, 0.5191, 0.6403], ["O", 0.2027, 0.0311, 0.6724], ["O", 0.4198, 0.8612, 0.0394], ["Ti", 0.113, 0.0314, 0.8097], ["Sc", 0.852, 0.8219, 0.1157], ["Ti", 0.163, 0.7467, 0.477], ["Sc", 0.5685, 0.4477, 0.0315], ["Ti", 0.3045, 0.5376, 0.0955], ["Ti", 0.2664, 0.4712, 0.4011], ["O", 0.46, 0.92, 0.7131], ["O", 0.7422, 0.2672, 0.2865], ["O", 0.3419, 0.3363, 0.4688], ["O", 0.3593, 0.1981, 0.9226], ["Ti", 0.553, 0.0004, 0.6272], ["O", 0.1032, 0.2721, 0.5742], ["N", 0.6938, 0.9172, 0.0536], ["Ti", 0.2552, 0.1113, 0.2597], ["N", 0.1283, 0.3839, 0.343], ["N", 0.9366, 0.457, 0.2045], ["O", 0.5628, 0.1638, 0.6596], ["O", 0.3602, 0.273, 0.6886], ["Sc", 0.571, 0.7672, 0.0869], ["O", 0.1123, 0.2041, 0.8047], ["O", 0.9817, 0.2773, 0.0446], ["O", 0.296, 0.5683, 0.5827], ["O", 0.9921, 0.2137, 0.2465], ["Ti", 0.9248, 0.9353, 0.3653], ["O", 0.6848, 0.3219, 0.8317], ["O", 0.2209, 0.4444, 0.803], ["Ti", 0.9483, 0.7907, 0.7778], ["O", 0.5716, 0.484, 0.2115], ["O", 0.9749, 0.6887, 0.1087], ["O", 0.9611, 0.0912, 0.457], ["O", 0.7023, 0.9759, 0.7029], ["O", 0.7712, 0.2123, 0.5758], ["O", 0.9177, 0.3541, 0.4325]]}, "run_times": ["r²SCAN and HSE06 on the channel's crystal in our DFT code (8 atoms): 120 s on 16 vCPUs (Intel Xeon).", "melt and quench of the insulator on the channel with PET-MAD, 10 runs (227 atoms): 478 to 1,334 s each on 16 vCPUs (AMD EPYC, Intel Xeon).", "r²SCAN relaxation of the stack in our DFT code, 10 runs (227 atoms): 184 to 626 s each on 16 vCPUs (AMD EPYC, Intel Xeon).", "melt, quench and vibrations of the glass with PET-MAD, on its energy's gradient, 6 runs (112 atoms): 3,132 to 5,152 s each on 4 vCPUs (AMD EPYC).", "r²SCAN relaxation of the glass in our DFT code, 6 runs (112 atoms): 120 to 508 s each on 16 vCPUs (AMD EPYC).", "levels of the glass in our DFT code, once with HSE06 and twice with dielectric-dependent PBE0, 6 runs (112 atoms): 300 to 1,060 s each on 16 vCPUs (AMD EPYC, Intel Xeon)."]}